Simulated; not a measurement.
{"formula": "NaPb2ScCl8", "space_group": "P2/m", "property": "effective masses", "method": {"name": "r²SCAN+rVV10 without spin–orbit coupling or phonons, as the bare bands' conductivity masses, averaged over each edge's carriers at 300 K", "program": "The DFT code and BoltzTraP2 26.3.1", "known_error": "Without spin–orbit coupling, masses in compounds of Tl, Pb, Bi, Po or At can be far off, and in our tests on two lead chalcogenides were about four times the measured ones or more."}, "notes": ["A carrier's mass is the harmonic mean over directions.", "The distance to the next band is the least at one k-point, among the states within 0.1 eV of the edge.", "Spin–orbit coupling on its heavy atoms can change the masses markedly.", "Coordinates of k are in the reciprocal axes of the conventional cell.", "The remaining notes are on the crystal's structure and ground state.", "The gap of a halide in r²SCAN+rVV10 is typically 25 to 35% too narrow, by our tests.", "With spin–orbit coupling a gap in r²SCAN+rVV10 is usually too narrow, so it needn't be nearer the real one than the gap without."], "structure": {"cell": {"a": 6.236, "b": 8.215, "c": 6.558, "beta": 90.47}, "sites": [["Na", "1a", 0, 0, 0], ["Pb", "2l", 0.5, 0.2515, 0.5], ["Sc", "1b", 0, 0.5, 0], ["Cl", "2m", 0.2534, 0, 0.6581], ["Cl", "2n", 0.2116, 0.5, 0.6794], ["Cl", "4o", 0.2322, 0.2769, 0.1377]], "relaxed_in": "r²SCAN+rVV10", "starting_structure": "a calculated one from the Alexandria database"}, "values": {"electron_mass_mₑ": 1.5, "electron_masses_by_direction_mₑ": {"at 5° from [101]": 0.8, "at 2° from [10−1]": 1.7, "along b": 5.9}, "electron_density_of_states_mass_mₑ": 2.4, "effective_density_of_conduction_states_at_300_K_per_cm3": 9.3e+19, "conduction_bottom_at": "zone-boundary point k = (0.5, 0.5, −0.5)", "distance_to_the_next_conduction_band_eV": 0.12, "hole_mass_mₑ": 1.4, "hole_masses_by_direction_mₑ": {"at 18° from the normal to the ab plane": 0.7, "at 18° from a": 2.0, "along b": 5.7}, "hole_density_of_states_mass_mₑ": 1.9, "effective_density_of_valence_states_at_300_K_per_cm3": 6.7e+19, "valence_top_at": "zone-boundary point k = (0.5, 0, 0)", "distance_to_the_next_valence_band_eV": 0.09}, "ground_state": {"method": "r²SCAN+rVV10", "program": "dft", "energy_above_hull_meV_per_atom": 53, "magnetic_order": "none"}, "run_times": {"this_property": ["r²SCAN+rVV10 single point with band energies, 6 runs (12 atoms, 36 k-points): from 6 s (bands at 52 k-points) to 25 s (bands at 320 k-points) on 16 vCPUs (Intel Xeon), summing to 93 s.", "BoltzTraP2, band interpolation and Boltzmann transport (12 atoms, 5 bands, 610 irreducible k-points): 17 s on 4 vCPUs (AMD EPYC).", "Together these used 26 vCPU-minutes."]}}